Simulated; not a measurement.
{"material": "V₃Ir on InGaAs₂(110)", "family": "metallic compounds on III–V and II–VI semiconductors", "design": {"semiconductor": "InGaAs2", "face": "(110)", "contact": "V3Ir"}, "name": "V₃Ir on InGaAs₂(110)", "semiconductor": "InGaAs2", "semiconductor_face": "(110)", "contact": "V3Ir", "contact_structure": "relaxed from COD 1523683", "contact_space_group": "Pm-3n", "spin": "none, so any magnetic order is left out", "terminating_element": null, "segregated_element": null, "method": "Periodic cells of alternating semiconductor and contact, each with two interfaces and its own orientation of the contact, which takes the strain. The learned potential PET-MAD chose each cell's endings and arrangement. Our DFT code then relaxed all but the semiconductor's middle in r²SCAN (PAW, 480 eV). A barrier joins r²SCAN's Fermi level to the bulk's HSE06 band edges through the electrostatic potential in that middle, with spin–orbit coupling in the valence edge. It and the interface energy are means of the cell's two interfaces. The interface energy is against the bulk semiconductor and the strained contact, whose strain energy is the learned potential's, at the chemical potentials given, which are in the middle of any range that is left free, and against the pure element for any added atoms. That with no reservoir has each cell at the potentials that favour it least, of those that the two crystals allow with the difference between the two mixed elements held as given. A relaxation has settled once its forces are under 0.12 eV/Å and the next step promises under 0.03 eV, or once they are under 0.35 eV/Å and two steps have gained under 0.03 eV.", "check_against_measurements": {"summary": "This method failed its comparison with measurements on such contacts. Against 47 published barriers of cleanly laid contacts on III–V crystals, nearly all pure metals and two on an antimony-covered face, it was 0.30 eV off (root mean square), and 0.19 eV too low on average. The difference between two contacts on one crystal was 0.22 eV off, which is worse than the 0.17 eV of predicting none, though the difference between two semiconductors under one metal did beat that. These compounds, the ordered alloys and interface energies are unchecked. So these values are this method's, and aren't known to be a real contact's.", "properties": {}}, "notes": ["with one cell, the barrier is that of the arrangement found, and another search could give a different one", "arsenic's chemical potential is against its layers as r²SCAN relaxed them, which lie much further apart than in grey arsenic", "every interface is clean and at 0 K; the search lets the outer 3 to 4 Å of each crystal mix, which for a reactive metal can take up most or all of the contact, as that may be only 11 Å thick", "the search is short and can miss the lowest arrangement, and the barriers have no image lowering or band bending", "the k-mesh is shifted to leave out the zone's centre, so states at a band's very edge aren't sampled; a negative barrier means that the Fermi level lies in the band, and its size is rough", "VASP supplied the band edges' small steps from the k-mesh to the true extrema, and the spin–orbit shift", "the two mixed elements' chemical potentials differ as the energies of formation of InAs and GaAs do, or as nearly as the contact allows", "InGaAs₂ is an ordered crystal, which stands for the alloy with equal parts"], "caution": "Some of these results are doubtful; see the notes after them.", "electron_barrier_eV": -0.06, "hole_barrier_eV": 0.58, "hse06_band_gap_eV": 0.52, "interface_energy_J_per_m2": 1.26, "interface_energy_with_no_reservoir_J_per_m2": 1.75, "values_are": "means over the cells", "cells_without_a_result": 0, "barrier_standard_error_eV": 0.14, "barrier_standard_error_is": "from the 0.14 eV by which such a contact's cells usually scatter", "chemical_potentials_against_the_elements_eV": {"In": -0.36, "Ga": -0.49, "As": -0.36, "V": -0.38, "Ir": -1.13}, "cells": [{"contact_face": "(110)", "contact_strains_percent": [1.6, 0.9], "area_angstrom2": 98.4, "formula": "As54Ga28In25Ir29V72", "electron_barrier_eV": -0.06, "hole_barrier_eV": 0.58, "interface_energy_J_per_m2": 1.26, "rough_electron_barriers_at_the_semiconductors_upper_and_lower_faces_from_the_field_in_its_middle_eV": [0.05, -0.17], "k_mesh": [4, 2, 1], "largest_force_eV_per_angstrom": 0.065, "relaxation_settled": true, "thickest_mixed_layer_angstrom": 0.1, "contact_atoms": 101, "contact_atoms_over_3.6_angstrom_from_the_semiconductors": 65, "structure_from_the_learned_potential": {"lattice_angstrom": [[8.308, 0.0, 0.0], [0.0, 11.84, 0.0], [-0.314, -0.035, 41.324]], "species": ["V", "V", "V", "V", "V", "V", "V", "V", "V", "V", "V", "V", "V", "V", "V", "V", "V", "V", "As", "Ir", "Ir", "Ir", "Ir", "Ir", "As", "As", "Ga", "In", "Ga", "As", "As", "Ga", "Ga", "As", "As", "As", "In", "As", "In", "In", "In", "Ga", "Ga", "Ga", "Ga", "As", "As", "As", "As", "As", "In", "As", "In", "As", "In", "As", "In", "Ga", "As", "Ga", "As", "Ga", "As", "Ga", "As", "As", "In", "As", "In", "As", "In", "As", "In", "Ga", "As", "Ga", "As", "Ga", "As", "Ga", "As", "As", "In", "As", "In", "As", "In", "As", "In", "Ga", "As", "Ga", "As", "Ga", "As", "Ga", "As", "As", "As", "As", "As", "In", "In", "In", "In", "Ga", "Ga", "Ga", "As", "Ga", "As", "As", "As", "As", "In", "As", "As", "In", "In", "As", "In", "Ga", "Ga", "As", "As", "Ga", "As", "Ga", "As", "As", "Ir", "Ir", "Ir", "Ir", "Ir", "Ir", "V", "V", "V", "V", "V", "V", "V", "V", "V", "V", "V", "V", "V", "V", "V", "V", "V", "V", "Ir", "Ir", "Ir", "Ir", "Ir", "Ir", "V", "V", "V", "V", "V", "V", "V", "V", "V", "V", "V", "V", "V", "V", "V", "V", "V", "V", "Ir", "Ir", "Ir", "Ir", "Ir", "Ir", "V", "V", "V", "V", "V", "V", "V", "V", "V", "V", "V", "V", "V", "V", "V", "V", "V", "V", "Ir", "Ir", "Ir", "Ir", "Ir", "Ir"], "cartesian_positions_angstrom": [[8.072, 10.071, -15.526], [2.476, 9.043, -15.52], [5.237, 5.1, -15.497], [5.266, 2.178, -15.492], [2.503, 6.108, -15.46], [7.996, 1.154, -15.441], [8.064, 5.595, -14.679], [2.449, 1.661, -14.666], [3.896, 11.559, -14.65], [6.688, 7.611, -14.631], [5.267, 9.572, -14.612], [1.088, 3.625, -14.578], [3.895, 7.039, -13.85], [1.234, 11.082, -13.82], [3.782, 4.067, -13.819], [6.626, 11.992, -13.822], [1.044, 8.093, -13.792], [6.545, 3.138, -13.771], [7.454, 9.726, -13.171], [3.154, 9.576, -13.14], [5.915, 5.526, -13.079], [4.539, 1.608, -13.047], [1.815, 5.625, -13.018], [0.337, 1.708, -12.962], [7.894, 6.752, -12.266], [2.486, 2.597, -12.128], [8.169, 4.176, -12.036], [5.405, 8.227, -11.869], [3.93, 11.434, -11.727], [2.495, 7.68, -11.615], [6.525, 1.524, -11.566], [3.998, 5.383, -11.489], [0.364, 11.55, -11.403], [0.022, 4.512, -9.464], [4.161, 10.654, -9.329], [8.308, 10.446, -9.268], [2.093, 2.958, -9.384], [4.187, 4.512, -9.226], [6.168, 8.934, -9.345], [6.288, 2.943, -9.266], [2.162, 8.971, -9.23], [8.308, 5.89, -7.318], [-0.002, 11.85, -7.229], [4.178, 5.942, -7.225], [4.123, 11.878, -7.22], [6.249, 7.296, -7.31], [2.057, 1.368, -7.305], [2.086, 7.25, -7.281], [6.222, 1.329, -7.239], [0.0, 10.478, -5.193], [6.231, 8.88, -5.193], [0.0, 4.557, -5.193], [6.231, 2.96, -5.193], [4.154, 10.478, -5.193], [2.077, 8.88, -5.193], [4.154, 4.557, -5.193], [2.077, 2.96, -5.193], [0.0, 0.0, -3.116], [6.231, 7.283, -3.116], [0.0, 5.92, -3.116], [6.231, 1.363, -3.116], [4.154, 0.0, -3.116], [2.077, 7.283, -3.116], [4.154, 5.92, -3.116], [2.077, 1.363, -3.116], [0.0, 10.478, -1.038], [6.231, 8.88, -1.038], [0.0, 4.557, -1.038], [6.231, 2.96, -1.038], [4.154, 10.478, -1.038], [2.077, 8.88, -1.038], [4.154, 4.557, -1.038], [2.077, 2.96, -1.038], [0.0, 0.0, 1.038], [6.231, 7.283, 1.038], [0.0, 5.92, 1.038], [6.231, 1.363, 1.038], [4.154, 0.0, 1.038], [2.077, 7.283, 1.038], [4.154, 5.92, 1.038], [2.077, 1.363, 1.038], [0.0, 10.478, 3.116], [6.231, 8.88, 3.116], [0.0, 4.557, 3.116], [6.231, 2.96, 3.116], [4.154, 10.478, 3.116], [2.077, 8.88, 3.116], [4.154, 4.557, 3.116], [2.077, 2.96, 3.116], [0.0, 0.0, 5.193], [6.231, 7.283, 5.193], [0.0, 5.92, 5.193], [6.231, 1.363, 5.193], [4.154, 0.0, 5.193], [2.077, 7.283, 5.193], [4.154, 5.92, 5.193], [2.077, 1.363, 5.193], [4.169, 4.507, 7.213], [4.143, 10.469, 7.243], [8.294, 4.548, 7.254], [-0.004, 10.494, 7.306], [6.233, 8.895, 7.262], [2.062, 2.952, 7.264], [2.057, 8.879, 7.297], [6.249, 2.903, 7.325], [4.128, 5.856, 9.252], [8.269, 5.988, 9.261], [4.152, 11.841, 9.287], [6.183, 7.3, 9.329], [0.049, 11.8, 9.44], [2.077, 7.247, 9.359], [2.085, 1.356, 9.363], [6.243, 1.311, 9.464], [8.164, 4.519, 11.214], [2.109, 3.189, 11.233], [4.112, 10.426, 11.322], [4.118, 4.789, 11.42], [6.279, 8.944, 11.381], [6.008, 2.997, 11.468], [0.159, 10.358, 11.548], [2.177, 8.632, 11.59], [7.974, 5.437, 13.464], [3.633, 11.426, 13.49], [1.993, 1.64, 13.549], [6.329, 7.539, 13.673], [0.686, 10.69, 14.014], [2.767, 7.445, 14.073], [6.266, 2.927, 14.136], [6.494, 11.974, 14.265], [3.744, 4.316, 14.372], [4.148, 1.691, 15.03], [5.805, 5.477, 15.102], [0.073, 1.632, 15.134], [2.768, 9.659, 15.138], [1.511, 5.548, 15.15], [6.984, 9.5, 15.181], [4.814, 7.973, 15.703], [7.824, 7.062, 15.778], [2.161, 12.019, 15.861], [2.153, 3.1, 15.864], [4.882, 10.975, 15.881], [7.782, 4.064, 15.892], [6.273, 1.603, 16.657], [7.686, 11.507, 16.685], [4.972, 3.578, 16.698], [0.768, 9.534, 16.686], [2.194, 7.544, 16.704], [3.632, 5.569, 16.721], [6.374, 6.092, 17.473], [3.542, 1.121, 17.501], [6.295, 9.001, 17.498], [0.794, 2.126, 17.535], [3.568, 10.004, 17.542], [0.798, 5.06, 17.546], [1.475, 11.495, 18.347], [4.266, 7.55, 18.342], [7.022, 3.59, 18.358], [5.631, 11.483, 18.358], [0.105, 7.551, 18.332], [2.876, 3.6, 18.357], [7.712, 1.139, 19.178], [2.183, 9.035, 19.166], [4.971, 5.089, 19.169], [7.7, 10.002, 19.166], [2.172, 6.062, 19.174], [4.927, 2.103, 19.172], [6.337, 7.543, 20.008], [0.793, 3.599, 20.025], [3.551, 11.492, 20.017], [4.945, 9.517, 20.019], [7.72, 5.573, 20.014], [2.173, 1.624, 20.019], [6.322, 11.983, 20.852], [0.786, 8.034, 20.844], [3.557, 4.091, 20.854], [0.792, 11.0, 20.845], [3.576, 7.059, 20.85], [6.343, 3.115, 20.865], [7.022, 9.519, 21.676], [1.487, 5.575, 21.683], [4.254, 1.627, 21.679], [2.869, 9.518, 21.678], [5.642, 5.575, 21.682], [0.097, 1.626, 21.684], [4.948, 11.003, 22.506], [7.722, 7.056, 22.506], [2.182, 3.114, 22.505], [4.945, 8.036, 22.513], [7.703, 4.086, 22.515], [2.168, 11.984, 22.507], [3.562, 5.577, 23.35], [6.327, 1.628, 23.352], [0.793, 9.52, 23.332], [2.183, 7.541, 23.344], [4.944, 3.602, 23.348], [7.713, 11.498, 23.344], [3.558, 10.011, 24.188], [6.317, 6.063, 24.201], [0.766, 2.115, 24.202], [6.338, 9.031, 24.188], [0.806, 5.081, 24.199], [3.574, 1.147, 24.185], [4.262, 7.556, 25.019], [7.023, 3.595, 25.03], [1.498, 11.504, 24.995], [0.103, 7.544, 24.994], [2.848, 3.593, 25.006], [5.636, 11.494, 25.001]]}, "structure_relaxed_in_r2scan": {"lattice_angstrom": [[8.308, 0.0, 0.0], [0.0, 11.84, 0.0], [-0.311, 0.063, 41.301]], "species": ["V", "V", "V", "V", "V", "V", "V", "V", "V", "V", "V", "V", "V", "V", "V", "V", "V", "V", "As", "Ir", "Ir", "Ir", "Ir", "Ir", "As", "As", "Ga", "In", "Ga", "As", "As", "Ga", "Ga", "As", "As", "As", "In", "As", "In", "In", "In", "Ga", "Ga", "Ga", "Ga", "As", "As", "As", "As", "As", "In", "As", "In", "As", "In", "As", "In", "Ga", "As", "Ga", "As", "Ga", "As", "Ga", "As", "As", "In", "As", "In", "As", "In", "As", "In", "Ga", "As", "Ga", "As", "Ga", "As", "Ga", "As", "As", "In", "As", "In", "As", "In", "As", "In", "Ga", "As", "Ga", "As", "Ga", "As", "Ga", "As", "As", "As", "As", "As", "In", "In", "In", "In", "Ga", "Ga", "Ga", "As", "Ga", "As", "As", "As", "As", "In", "As", "As", "In", "In", "As", "In", "Ga", "Ga", "As", "As", "Ga", "As", "Ga", "As", "As", "Ir", "Ir", "Ir", "Ir", "Ir", "Ir", "V", "V", "V", "V", "V", "V", "V", "V", "V", "V", "V", "V", "V", "V", "V", "V", "V", "V", "Ir", "Ir", "Ir", "Ir", "Ir", "Ir", "V", "V", "V", "V", "V", "V", "V", "V", "V", "V", "V", "V", "V", "V", "V", "V", "V", "V", "Ir", "Ir", "Ir", "Ir", "Ir", "Ir", "V", "V", "V", "V", "V", "V", "V", "V", "V", "V", "V", "V", "V", "V", "V", "V", "V", "V", "Ir", "Ir", "Ir", "Ir", "Ir", "Ir"], "cartesian_positions_angstrom": [[8.053, 10.015, -15.528], [2.452, 8.998, -15.528], [5.251, 5.067, -15.505], [5.258, 2.12, -15.497], [2.478, 6.055, -15.484], [7.999, 1.114, -15.451], [8.069, 5.561, -14.662], [2.468, 1.598, -14.62], [3.898, 11.502, -14.615], [6.686, 7.554, -14.64], [5.265, 9.522, -14.625], [1.1, 3.599, -14.573], [3.892, 7.025, -13.875], [1.261, 11.056, -13.812], [3.811, 4.038, -13.787], [6.591, 11.955, -13.8], [1.054, 8.027, -13.766], [6.615, 3.124, -13.78], [7.446, 9.68, -13.159], [3.099, 9.456, -13.151], [5.912, 5.497, -13.119], [4.563, 1.623, -13.076], [1.885, 5.576, -13.022], [0.361, 1.623, -13.027], [7.918, 6.74, -12.229], [2.485, 2.635, -12.11], [8.151, 4.201, -12.054], [5.371, 8.184, -11.879], [3.824, 11.406, -11.83], [2.498, 7.577, -11.55], [6.514, 1.544, -11.56], [4.064, 5.418, -11.463], [0.232, 11.567, -11.392], [0.011, 4.526, -9.458], [4.135, 10.689, -9.376], [8.303, 10.43, -9.262], [2.093, 2.984, -9.367], [4.203, 4.506, -9.212], [6.145, 8.937, -9.39], [6.301, 2.923, -9.249], [2.173, 8.958, -9.249], [8.302, 5.895, -7.318], [0.005, 11.848, -7.235], [4.185, 5.952, -7.226], [4.111, 11.861, -7.239], [6.247, 7.316, -7.314], [2.058, 1.374, -7.294], [2.083, 7.258, -7.275], [6.217, 1.312, -7.227], [0.0, 10.478, -5.193], [6.231, 8.88, -5.193], [0.0, 4.557, -5.193], [6.231, 2.96, -5.193], [4.154, 10.478, -5.193], [2.077, 8.88, -5.193], [4.154, 4.557, -5.193], [2.077, 2.96, -5.193], [0.0, 0.0, -3.116], [6.231, 7.283, -3.116], [0.0, 5.92, -3.116], [6.231, 1.363, -3.116], [4.154, 0.0, -3.116], [2.077, 7.283, -3.116], [4.154, 5.92, -3.116], [2.077, 1.363, -3.116], [0.0, 10.478, -1.038], [6.231, 8.88, -1.038], [0.0, 4.557, -1.038], [6.231, 2.96, -1.038], [4.154, 10.478, -1.038], [2.077, 8.88, -1.038], [4.154, 4.557, -1.038], [2.077, 2.96, -1.038], [0.0, 0.0, 1.038], [6.231, 7.283, 1.038], [0.0, 5.92, 1.038], [6.231, 1.363, 1.038], [4.154, 0.0, 1.038], [2.077, 7.283, 1.038], [4.154, 5.92, 1.038], [2.077, 1.363, 1.038], [0.0, 10.478, 3.116], [6.231, 8.88, 3.116], [0.0, 4.557, 3.116], [6.231, 2.96, 3.116], [4.154, 10.478, 3.116], [2.077, 8.88, 3.116], [4.154, 4.557, 3.116], [2.077, 2.96, 3.116], [0.0, 0.0, 5.193], [6.231, 7.283, 5.193], [0.0, 5.92, 5.193], [6.231, 1.363, 5.193], [4.154, 0.0, 5.193], [2.077, 7.283, 5.193], [4.154, 5.92, 5.193], [2.077, 1.363, 5.193], [4.178, 4.496, 7.209], [4.148, 10.482, 7.244], [8.293, 4.539, 7.245], [-0.004, 10.51, 7.309], [6.237, 8.906, 7.257], [2.065, 2.948, 7.279], [2.059, 8.9, 7.281], [6.255, 2.886, 7.344], [4.142, 5.842, 9.253], [8.274, 5.966, 9.261], [4.148, 11.847, 9.305], [6.187, 7.289, 9.308], [0.063, 11.798, 9.466], [2.087, 7.232, 9.302], [2.085, 1.376, 9.389], [6.25, 1.312, 9.49], [8.181, 4.555, 11.258], [2.105, 3.166, 11.312], [4.119, 10.42, 11.305], [4.1, 4.8, 11.45], [6.297, 8.944, 11.336], [6.026, 3.036, 11.478], [0.174, 10.361, 11.562], [2.178, 8.618, 11.515], [7.95, 5.532, 13.486], [3.643, 11.413, 13.479], [2.059, 1.618, 13.564], [6.301, 7.61, 13.638], [0.647, 10.486, 14.084], [2.706, 7.56, 14.021], [6.242, 3.006, 14.146], [6.538, 12.012, 14.285], [3.696, 4.53, 14.388], [4.183, 1.635, 15.052], [5.813, 5.559, 15.095], [0.107, 1.774, 15.124], [2.861, 9.717, 15.195], [1.509, 5.618, 15.134], [6.881, 9.518, 15.192], [4.778, 8.024, 15.67], [7.808, 7.14, 15.759], [2.098, 12.017, 15.852], [2.182, 3.162, 15.783], [4.905, 11.062, 15.883], [7.761, 4.125, 15.873], [6.299, 1.665, 16.648], [7.701, 11.552, 16.654], [4.961, 3.636, 16.652], [0.736, 9.585, 16.674], [2.182, 7.604, 16.702], [3.628, 5.642, 16.744], [6.349, 6.145, 17.494], [3.55, 1.199, 17.499], [6.282, 9.052, 17.529], [0.801, 2.174, 17.53], [3.561, 10.07, 17.582], [0.816, 5.13, 17.54], [1.472, 11.552, 18.344], [4.264, 7.607, 18.346], [7.028, 3.655, 18.341], [5.631, 11.558, 18.352], [0.106, 7.601, 18.328], [2.879, 3.651, 18.335], [7.716, 1.19, 19.169], [2.171, 9.083, 19.164], [4.963, 5.138, 19.16], [7.706, 10.066, 19.154], [2.176, 6.116, 19.17], [4.949, 2.182, 19.153], [6.336, 7.595, 19.999], [0.795, 3.65, 20.006], [3.559, 11.562, 20.006], [4.942, 9.577, 20.013], [7.717, 5.625, 19.995], [2.182, 1.683, 19.999], [6.325, 12.045, 20.846], [0.783, 8.087, 20.836], [3.561, 4.139, 20.844], [0.79, 11.053, 20.838], [3.57, 7.111, 20.841], [6.337, 3.166, 20.852], [7.021, 9.573, 21.664], [1.49, 5.624, 21.67], [4.254, 1.684, 21.67], [2.87, 9.576, 21.672], [5.642, 5.625, 21.67], [0.1, 1.678, 21.674], [4.958, 11.059, 22.504], [7.724, 7.108, 22.496], [2.181, 3.164, 22.498], [4.944, 8.083, 22.489], [7.71, 4.137, 22.494], [2.172, 12.043, 22.496], [3.557, 5.624, 23.346], [6.335, 1.677, 23.345], [0.793, 9.577, 23.331], [2.179, 7.596, 23.336], [4.942, 3.646, 23.337], [7.721, 11.547, 23.335], [3.567, 10.065, 24.173], [6.324, 6.116, 24.18], [0.783, 2.175, 24.197], [6.33, 9.07, 24.156], [0.787, 5.119, 24.186], [3.564, 1.182, 24.178], [4.262, 7.608, 24.998], [7.021, 3.65, 25.006], [1.493, 11.558, 24.99], [0.106, 7.585, 24.98], [2.856, 3.645, 25.01], [5.632, 11.545, 24.997]]}}], "notes_on_the_results": {"notes": ["at electron barriers under 0.17 eV the Fermi level is inside r²SCAN's own conduction band, whose electrons may hold the barrier up", "the search could add or remove atoms at the chemical potentials given, as if from a reservoir, and the interface energy includes what that gained; had the two crystals been their only source, with pure elements left over or the alloy's proportions shifted, the same cells would give 1.75 J/m², or less if those elements reacted in turn", "the calculated gap is 0.2 to 0.4 eV narrower than the measured one"]}, "run_times": ["structure search with the learned potential PET-MAD (208 atoms): 1,131 s on 16 vCPUs (AMD EPYC).", "r²SCAN relaxation in our DFT code (208 atoms): 413 s on 60 vCPUs (AMD EPYC).", "r²SCAN single point in our DFT code (208 atoms): 402 s on 60 vCPUs (AMD EPYC)."]}